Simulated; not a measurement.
{"fragment": "Al(CH3CH(CH2)CH3)(dmap)", "formula": "AlC9H21NO", "abbreviations": {"CH3CH(CH2)CH3": "isobutyl, C4H9", "dmap": "1-dimethylamino-2-propoxide, C5H12NO"}, "face": "θ-CuAl₂(001)", "about": "Part of a network of reactions for the thermal atomic layer deposition of CuAl2 on itself. The slab was cut from the crystal at rev-vdW-DF2's lattice (a = 6.044, c = 4.870 Å), and is 7.1 Å thick, with its lowest 55% of atoms held and Al outermost. In rev-vdW-DF2 it had the lowest surface energy of 29 endings of 9 low-index faces that aren't polar, each in its smallest cell, at chemical potentials midway between those of the film's equilibria with its two neighbouring solids. In rev-vdW-DF2's tests of this slab with Cl, CO and an adatom, a finer k-mesh than the energies' moved an energy of adsorption by up to 0.07 eV (5.8%), a wider cell (where the site was the same) by 0.02 eV (1.8%), and more held layers by 0.10 eV (8.0%), where the percentages are of those energies' mean size. The film is taken to be this form of the crystal, though it may grow in another, or be amorphous.", "method": "Plane-wave PAW DFT. rev-vdW-DF2 made the structures and vibrations, from starts that learned potentials proposed, and r²SCAN+rVV10, optB88-vdW and RPBE are single points on those structures. optB88-vdW is close kin to rev-vdW-DF2, so their agreement shows little, and RPBE has no dispersion, so it binds large fragments too weakly. A star marks what is adsorbed. Each fragment is alone in its cell on a clean face, where a film that grows is crowded and rough. Energies are electronic, with no zero-point energy unless they say so. The slab is Al80Cu30, with its lowest 60 atoms held, in a cell of 1.83 nm² by 25 Å, with a dipole correction. Its k-mesh is 2×2 shifted for structures and 3×3 for energies, which are extrapolated from a Gaussian smearing of 0.2 eV. Each energy had a search for lower electronic states. rev-vdW-DF2's also tested for a magnet, and the other methods have spin only where it found one. Free molecules and solids were relaxed in rev-vdW-DF2 too, in cells and meshes of their own, and each method has one cutoff for them and the slab. Atoms count as bonded within 1.22 times the sum of their covalent radii plus 0.1 Å, and hollows of different stacking aren't told apart. Wavenumbers are with the slab held still, so by the reduced mass the stretch of a bond to one of its atoms is too low, by up to about half where that atom is much the lighter.", "search": "The learned potential PET-MAD relaxed 112 starts, which were made by docking it at random sites. It then tried 96 changes to the lowest. Another learned potential relaxed 144 more starts. DFT relaxed 4 of the proposed structures.", "known_errors": ["Against 9 binding energies of H, O and small molecules on Ru, Rh and Ir, derived from measurements, the mean absolute error was 0.33 eV (29% of the mean size) in rev-vdW-DF2, 0.49 (43%) in r²SCAN+rVV10, 0.33 (29%) in optB88-vdW and 0.29 (25%) in RPBE. In rev-vdW-DF2, all of them were too strong. RPBE's error is mostly that of NH₃ and two alkanes, which it binds too weakly or not at all. In rev-vdW-DF2, 7 differences between them of over 0.2 eV (0.61 on average) were 25% off, and 100% had the right sign. So rev-vdW-DF2 missed our pass mark (0.2 eV and 25%, with differences under 50% off and 85% right in sign). Trends between faces are barely tested. No measured case had a halogen, a precursor or a large ligand, or was on Mo or a compound.", "In all 26 whole reactions that were checked against tabulated enthalpies (of metal halides, carbonyls and RuO₄), all four methods put the way from the gaseous precursor to the film too far uphill, by a mean 1.6 to 1.9 eV a molecule (47% to 57% of the mean size). Their spread doesn't show this error, and how it's shared among the steps is unknown.", "A random 75 early fragments were searched again, about three times as hard and from another seed. In rev-vdW-DF2 that found a state over 0.1 eV lower (3% of a mean formation energy) in 6 of them, by at most 0.8 eV. The larger ones among them had had about 50 to 65 starts on PET-MAD, where later ones have 112."], "first_starts_that_became_something_else_on_PET-MAD": {"Al(dmap)* + CH3CH(CH2)CH3*": 2}, "formation_energy_eV": {"reaction": "Al(solid) + 9 CH4(g) + H2O(g) + NH3(g) → Al(CH3CH(CH2)CH3)(dmap)* + 10 H2(g)", "rev-vdW-DF2": 4.01, "r²SCAN+rVV10": 4.79, "optB88-vdW": 3.59, "RPBE": 7.45, "range": "3.86 eV, 78% of their mean size (1.20 eV without RPBE)", "signs": "agree"}, "in_rev-vdW-DF2": {"bonded": "Al to 3 Al; O to 1 Al", "bonds_to_the_slab_Å": {"Al1–Al(s)": [2.62, 2.95, 3.07], "O21–Al(s)": [1.9]}, "own_bonds_Å": {"Al1–C2": 2.0, "C2–C5": 1.54, "C5–C7": 1.53, "C5–C11": 1.53, "C15–C19": 1.52, "Al1–O21": 1.89, "C19–O21": 1.45, "C19–C22": 1.53, "Al1–N25": 2.13, "C22–N25": 1.49, "N25–C26": 1.48, "N25–C30": 1.48}, "bader_charge_e": "not given, as its basins were doubtful", "work_function_eV": {"clean": 4.06, "with_it": 3.12}, "largest_move_of_a_slab_atom_Å": 0.44, "poses_and_their_eV_above_it_on_the_structures_mesh": [["Al to 3 Al; O to 1 Al", 0.0], ["Al to 2 Al; O to 1 Al", 0.04], ["Al to 2 Al; O to 1 Al", 0.14]], "structure_Å": "Al1 0.00 0.00 2.48; C2 -1.59 -0.21 3.68; H3 -2.04 0.81 3.74; H4 -1.29 -0.45 4.72; C5 -2.69 -1.20 3.27; H6 -2.92 -1.06 2.19; C7 -2.22 -2.65 3.44; H8 -1.32 -2.85 2.85; H9 -1.99 -2.86 4.50; H10 -3.00 -3.36 3.12; C11 -4.00 -0.97 4.03; H12 -3.85 -1.10 5.11; H13 -4.37 0.06 3.86; H14 -4.79 -1.67 3.70; C15 1.82 -3.41 3.57; H16 2.56 -3.70 4.34; H17 0.81 -3.59 3.96; H18 1.98 -4.05 2.69; C19 2.00 -1.95 3.19; H20 3.00 -1.81 2.76; O21 1.03 -1.56 2.18; C22 1.79 -1.02 4.38; H23 0.91 -1.35 4.96; H24 2.67 -1.04 5.06; N25 1.52 0.37 3.92; C26 2.74 0.95 3.30; H27 3.03 0.37 2.41; H28 2.51 1.98 2.97; H29 3.57 0.97 4.02; C30 1.10 1.23 5.04; H31 0.22 0.80 5.54; H32 1.92 1.35 5.77; H33 0.83 2.22 4.64; Al(s) 0.38 1.47 0.35; Al(s) -1.50 -0.77 -0.09; Al(s) 1.06 -1.67 0.29"}, "run_times": ["a search for a fragment's poses with the learned potential PET-MAD (143 atoms): 1,055 s on 16 vCPUs (AMD EPYC).", "relaxations with a learned potential, and not DFT (143 atoms): 30 s on one shared H100.", "rev-vdW-DF2 relaxation of a slab, 5 runs (110 to 143 atoms): 31 to 939 s each on 16 vCPUs (AMD EPYC, Intel Xeon).", "rev-vdW-DF2 single point on a slab, with a search for lower electronic states, 3 runs (110 to 143 atoms): 31 to 333 s each on 16 vCPUs (AMD EPYC).", "r²SCAN+rVV10 single point on a slab, with a search for lower electronic states, 2 runs (110 to 143 atoms): 165 to 666 s each on 16 vCPUs (AMD EPYC, Intel Xeon).", "optB88-vdW single point on a slab, with a search for lower electronic states, 2 runs (110 to 143 atoms): 66 to 119 s each on 16 vCPUs (AMD EPYC).", "RPBE single point on a slab, with a search for lower electronic states, 2 runs (110 to 143 atoms): 41 to 584 s each on 16 vCPUs (AMD EPYC, Intel Xeon).", "rev-vdW-DF2 force constants of an adsorbate by finite differences in the DFT code, 6 runs (143 atoms): 722 to 2,843 s each on 16 vCPUs (AMD EPYC, Intel Xeon)."]}